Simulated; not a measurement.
{"material": "amorphous Sb₂₉Ge₁₇Te₅₄", "family": "selector and phase-change alloys", "design": {"base": "Te", "second": "Sb", "second_percent": 29, "third": "Ge", "third_percent": 17, "fourth": null, "fourth_percent": 0}, "nominal_atomic_percent": {"Ge": 17.0, "Sb": 29.0, "Te": 54.0}, "method": "A learned potential (a NEP) cooled 6 melts of about 100 atoms (starting temperature 1200 K) at 0.7 to 2.1 K/ps, under 0.3 GPa, and another, PET-MAD, annealed them. r²SCAN+rVV10 then relaxed each glass's atoms and volume at 0 K. The melts were cooled under a load, which was chosen to bring six trial glasses near their measured densities. So fast a quench leaves more disorder than a real glass has, and the composition may really crystallise or unmix. The cells were relaxed in r²SCAN+rVV10 at one k-point, without spin, first by VASP and then more tightly by our DFT code, which moved a cell's atoms by up to 1.08 Å. The density, the neighbours, the spectrum and HSE06's levels are our DFT code's, of the cells as it left them. The moduli, the formation energy and any dielectric constant are VASP's, of the cells as VASP had left them. A cell counts as relaxed if no force is over 0.15 eV/Å. A learned potential proposes how the ions follow a strain or a field, and directions in which it slides are pinned. That can leave one cell's modulus a fifth too high. The moduli are Voigt's averages, an upper bound. Neighbours are counted within 0.4 Å of the sum of their covalent radii but not across four-membered rings, and their means are over the atoms. The mean bond length averages each kind of bond's median. The formation energy is from the elements' crystals and molecules, whose runs had their own cutoff and k-meshes, with no correction. The electrons' responses are plain r²SCAN's. The spectrum is our DFT code's, of independent electrons on a 2×2×2 mesh, with the empty bands raised by HSE06's shift. Tauc's line is fitted where α is 100,000 to 400,000 per cm. The index is at 1550 nm, from that spectrum alone. The index leaves out the defects' absorption, below the Tauc gap or under 0.25 eV in r²SCAN. A nearly gapless cell's index can be a fifth from the others'. The gap between a cell's HSE06 levels is left out where its gap at Γ in r²SCAN+rVV10 is under 0.25 eV, as such a cell may have a lower state with spin. In plain r²SCAN the mean gap of the cells whose HSE06 gaps are given is 0.47 eV at Γ, but 0.22 eV on the spectrum's mesh, so a gap at Γ can overstate a cell's band gap.", "check_against_measurements": {"summary": "Against measurements on chalcogenide films and glasses, this method's mean error, and its root-mean-square error in a change, were: density 3% low and 4% (32 cases, and 1 with no value); Young's modulus 14% low and 20% (32 cases); index 7% high and 11% (18 cases); dielectric constant κ 4% high and 24% (8 cases, and 2 with no value); Tauc gap 22% low and 29% (27 cases). Over amorphous materials of all sorts, they were 1% high and 2% for 50 bond lengths, and 1% high and 13% for 53 coordination numbers. Between like materials the Tauc gap did no better than predicting no change. There were too few cases to judge dielectric constant κ. No formation energy or thermal conductivity was compared. The check didn't have our DFT code's relaxation, spectra and levels, so the errors with those are untested.", "properties": {"density": {"bar": "met", "least_change_taken_as_resolved": "10%"}, "Young's modulus": {"bar": "missed, with an error in a change of 20%, against a bar of 13% and 44% for predicting no change", "least_change_taken_as_resolved": "22%"}, "refractive index": {"bar": "missed, with an error in a change of 11%, against a bar of 3.5% and 22% for predicting no change", "least_change_taken_as_resolved": "13%"}, "mean bond length": {"bar": "missed, with an error in a change of 2.7% among films, against a bar of 2% and 22% for predicting no change", "least_change_taken_as_resolved": "4%"}, "mean coordination number": {"bar": "missed, with an error in a change of 13% (15% among films), against a bar of 10% and 69% for predicting no change", "least_change_taken_as_resolved": "17%"}}, "failed": {"Tauc gap, between like materials": "an error in a change of 29%, against a bar of 9% and 24% for predicting no change"}}, "density_g_per_cm3": {"mean": 5.785, "standard_error": 0.028, "cells": 6}, "youngs_modulus_gpa": null, "refractive_index": {"mean": 5.058, "standard_error": 0.093, "cells": 6}, "tauc_gap_ev": {"mean": 0.532, "standard_error": 0.039, "cells": 6}, "mean_coordination": {"mean": 2.813, "standard_error": 0.022, "cells": 6}, "mean_bond_length_angstrom": {"mean": 2.831, "standard_error": 0.008, "cells": 6}, "formation_energy_ev_per_atom": {"mean": 0.026, "standard_error": 0.002, "cells": 6}, "reuss_lower_bound_on_youngs_modulus_gpa": null, "neighbours": {"Ge": {"Ge": {"number": 0.235, "median_distance_angstrom": 2.573}, "Sb": {"number": 0.275, "median_distance_angstrom": 2.743}, "Te": {"number": 2.902, "median_distance_angstrom": 2.737}}, "Sb": {"Ge": {"number": 0.161, "median_distance_angstrom": 2.743}, "Sb": {"number": 0.552, "median_distance_angstrom": 2.922}, "Te": {"number": 2.609, "median_distance_angstrom": 2.895}}, "Te": {"Ge": {"number": 0.914, "median_distance_angstrom": 2.737}, "Sb": {"number": 1.401, "median_distance_angstrom": 2.895}, "Te": {"number": 0.037, "median_distance_angstrom": 2.867}}}, "spectrum": {"note": "Near and below the gap it includes the defect states that so fast a quench leaves. There one cell's transition can dominate, and so coarse a mesh can exaggerate it. Points that those lowest transitions dominate are left out.", "photon_energy_ev": [1.0, 1.5, 2.0, 2.5, 3.0, 3.5], "epsilon_2": [9.87, 17.064, 21.252, 22.285, 19.815, 16.434]}, "each_cells_hse06_gap_between_levels_at_gamma_ev": [0.53, null, 0.899, 0.478, 0.755, 0.706], "hse06_shift_of_the_spectrum_ev": 0.237, "each_cells_refractive_index": [5.411, 4.883, 4.922, 5.23, 4.844, 5.066], "notes_on_the_results": {"why_null": "Values of youngs_modulus_gpa and reuss_lower_bound_on_youngs_modulus_gpa that aren't known to be sound are left out.", "remarks": ["4 of the 6 melts showed Bragg peaks at first, and ended amorphous only when cooled again, faster.", "Cell 1 gave no response to a field. As VASP had left it, its gap in r²SCAN is under 0.25 eV, which is too narrow for a finite field.", "Cell 2 gave no response to a field. As VASP had left it, its gap in r²SCAN is under 0.25 eV, which is too narrow for a finite field.", "Cell 3 gave no response to a field. As VASP had left it, its ε∞ was very uneven or far too large, as a level in the gap can make it, and is left out.", "Cell 4 gave no response to a field. As VASP had left it, its gap in r²SCAN is under 0.25 eV, which is too narrow for a finite field.", "HSE06's highest filled and lowest empty levels at Γ may be a defect's.", "HSE06's shift is how much further apart it puts the six levels on each side of the gap, on average, than r²SCAN does.", "Tauc's line is fitted to the cells' mean r²SCAN spectrum of independent electrons, raised by HSE06's shift, where α is 100,000 to 400,000 cm⁻¹.", "The cells that have a spectrum have a mean density of 5.785 g/cm³.", "These cells' mean spectrum absorbs at the index's wavelength (α is about 60,000 cm⁻¹), so that figure is the real part."]}, "run_times": ["melt and quench on a learned NEP in LAMMPS, and an anneal on PET-MAD-S 1.6, 6 runs (98 to 102 atoms): 837 to 1,395 s each on 4 vCPUs (AMD EPYC).", "r²SCAN+rVV10 relaxation in our DFT code, 6 runs (98 to 102 atoms): 87 to 208 s each on 8 vCPUs (AMD EPYC, Intel Xeon).", "r²SCAN optical spectrum and HSE06 levels in our DFT code, 6 runs (98 to 102 atoms): 103 to 174 s each on 16 vCPUs (AMD EPYC)."]}